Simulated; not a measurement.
{"formula": "V3Cr2Au", "space_group": "P4/mmm", "property": "electric field gradients and quadrupole couplings", "method": {"name": "r²SCAN", "program": "dft", "known_error": "These runs use the DFT code's usual PAW data, as the ground state did."}, "notes": ["The gradients are for atoms at rest. Vzz is the tensor's principal value of largest size. A coupling is the size of eQVzz/h, for the isotope's tabulated quadrupole moment Q (Stone, IAEA, INDC(NDS)-0833, 2021). A site's number counts its element's sites in the structure's order.", "Spin–orbit coupling is left out, which can move the gradients at and beside Au. In our tests it moved some heavy elements' by next to nothing, and Bi's in Bi₂Se₃ by over half.", "The gradients are those of the magnetic state, whose order, uneven filling of the orbitals or slight distortion can give a site a gradient or an asymmetry that the structure's symmetry forbids. Where it makes a site's atoms differ, the largest is given. An NQR line leaves out the hyperfine field of that order, which would split it.", "The remaining notes are on the crystal's structure and ground state.", "r²SCAN puts the magnetic metals Cr, Fe and Co too low in energy beside many of their compounds, so one that has been made can seem unstable, most of all where that element is among its competing phases.", "r²SCAN can give a metal moments that are too large, or that the real one lacks, and can choose the wrong order.", "r²SCAN's large moments on V made several metals' volumes over 5% too large in our tests."], "caution": "Some of these results are doubtful; see the notes after them.", "values": {"sites": {"V1": {"Vzz_1e21_V_per_m2": -0.11, "asymmetry": 0.0, "isotope": "51V", "quadrupole_coupling_size_MHz": 0.134, "highest_NQR_line_MHz": 0.029}, "V2": {"Vzz_1e21_V_per_m2": 2.56, "asymmetry": 0.0, "isotope": "51V", "quadrupole_coupling_size_MHz": 3.21, "highest_NQR_line_MHz": 0.689}, "Cr": {"Vzz_1e21_V_per_m2": 1.63, "asymmetry": 0.0, "isotope": "53Cr", "quadrupole_coupling_size_MHz": 5.9, "highest_NQR_line_MHz": 2.95}, "Au": {"Vzz_1e21_V_per_m2": -16.2, "asymmetry": 0.0, "Vzz_axis": "along c (towards a neighbouring Cr)", "isotope": "197Au", "quadrupole_coupling_size_MHz": 215, "highest_NQR_line_MHz": 107}}}, "structure": {"cell": {"a": 3.039, "c": 9.038}, "sites": [["V", "1a", 0, 0, 0], ["V", "2g", 0, 0, 0.3088], ["Cr", "2h", 0.5, 0.5, 0.1612], ["Au", "1d", 0.5, 0.5, 0.5]], "relaxed_in": "r²SCAN", "starting_structure": "a calculated one from the Alexandria database"}, "ground_state": {"method": "r²SCAN", "program": "dft", "energy_above_hull_meV_per_atom": 86, "magnetic_order": "ferrimagnetic"}, "notes_on_the_results": {"notes": ["By Löwdin's projections in the DFT code, Au's d orbitals hold 9.57 electrons, and dxy + dx²−y² − (dxz + dyz)/2 − dz² is +0.05, with z along the axis of Vzz. These counts move charge from anions to cations, so they compare only between sites with like neighbours, and to about 0.03 electron. A positive imbalance makes Vzz more positive, but uneven p orbitals, which aren't counted, often outweigh it.", "The gradient at Au is less sure than the known error says. Those of linear gold(I) were 11 to 38% too small, and those of square-planar gold(III) up to 1.9 mm/s off, most of all where the measured one is near zero.", "At V1, V2 and Cr, a coarser mesh of k-points may change the gradient by up to a quarter, or by 0.04 × 10²¹ V/m² where it is small."]}, "run_times": {"this_property": ["r²SCAN single point with electric field gradients (6 atoms, 4,704 k-points, spin-polarised): 2.0 min on 4 vCPUs (Intel Xeon).", "r²SCAN single point with electric field gradients on a coarser k-mesh as a check (6 atoms, 2,250 k-points, spin-polarised): 96 s on 4 vCPUs (Intel Xeon).", "r²SCAN single point (6 atoms, 1,024 k-points, spin-polarised): 62 s on 4 vCPUs (Intel Xeon).", "Together these used 19 vCPU-minutes."]}}